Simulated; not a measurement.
{"formula": "RbTiO(AsO4)", "space_group": "Pna2_1", "property": "the electronic and static permittivities, Born charges and optical vibrations at Γ", "method": {"name": "the dielectric response, starting from the crystal as relaxed in r²SCAN", "program": "our DFT code", "run_in": "r²SCAN", "as_run": ["Our DFT code calculated the response to a field and the vibrations at Γ by perturbation theory in r²SCAN, for the relaxed crystal."], "by_quantity": ["birefringence: r²SCAN, of the electrons alone, at long wavelengths; in size", "refractive index: r²SCAN, of the electrons alone, at long wavelengths"], "in_general": "Perturbation theory gives the electronic permittivity and, except in most magnets, the Born charges. Where it can't take the ground state's functional, another stands in. Harmonic vibrations give the ions' part. Against measurements, r²SCAN's electronic permittivity was typically 5% off (HSE06's 2%), at worst 31% high or 66% low, and the top frequency 3%. Across 120 crystals, r²SCAN's static permittivity was typically 4% off below 20, and 21% above. Our DFT code gives the electrons' response and force constants. A repeat uses VASP. Our own scripts take slopes where runs give only forces or Berry phases, impose symmetry and sum rules, find the modes, and apply Gonze and Lee's formulas."}, "notes": ["Our DFT code calculated the response to a field and the vibrations at Γ by perturbation theory in r²SCAN, for the relaxed crystal."], "structure": {"cell": {"a": 13.274, "b": 6.7, "c": 10.761}, "sites": [["Rb", "4a", 0.1098, 0.1922, 0], ["Rb", "4a", 0.1182, 0.782, 0.2475], ["Ti", "4a", 0.128, 0.5043, 0.5678], ["Ti", "4a", 0.2473, 0.7649, 0.8186], ["As", "4a", 0.0005, 0.3312, 0.313], ["As", "4a", 0.1797, 0.0066, 0.5604], ["O", "4a", 0.0104, 0.537, 0.6795], ["O", "4a", 0.0129, 0.4925, 0.43], ["O", "4a", 0.1003, 0.8208, 0.8348], ["O", "4a", 0.1047, 0.1887, 0.2921], ["O", "4a", 0.1073, 0.2061, 0.5928], ["O", "4a", 0.1096, 0.8053, 0.5242], ["O", "4a", 0.2178, 0.5624, 0.6828], ["O", "4a", 0.2178, 0.4495, 0.4335], ["O", "4a", 0.2414, 0.5441, 0.9382], ["O", "4a", 0.2429, 0.4618, 0.1819]], "relaxed_in": "r²SCAN", "starting_structure": "a measured one from the Crystallography Open Database"}, "values": {"electronic_permittivity": 3.57, "static_permittivity": 18.7, "refractive_index": 1.89, "birefringence": 0.107, "lowest_optical_vibration_at_Γ_in_cm⁻¹": 42, "highest_vibration_at_Γ_without_the_longitudinal_shift_in_cm⁻¹": 933, "highest_vibration_at_Γ_with_the_longitudinal_shift_in_cm⁻¹": 935}, "notes_on_the_results": {"notes": ["Electronic permittivity ε∞, with the ions held: 3.42 along a, 3.47 along b and 3.82 along c, with a mean of 3.57. Well below the gap and above the vibrations, the mean gives a refractive index of 1.890, and the birefringence is 0.107.", "Born charges in e, as means over directions, with their range over an element's sites: Rb +1.27 to +1.28, Ti +5.65 to +5.96, As +3.89 to +3.97, O −2.79 to −1.97.", "Static permittivity, with the ions free and the cell held: 13.2 along a, 15.8 along b and 27.2 along c, with a mean of 18.7. Of the 15.2 that the ions add to the mean, 1.59 comes from the vibration at 170 cm⁻¹ (kinetic energy 47% O, 38% Ti and 14% As) and 1.42 from that at 219 cm⁻¹ (59% O, 20% Ti and 19% As). The lowest vibration that adds 0.1 or more is at 42 cm⁻¹ (39% Rb, 33% O, 14% Ti and 14% As), and adds 0.35. The polar vibrations' mean frequency, weighted by what each adds and taken over inverse squares, is 135 cm⁻¹.", "Optical vibrations at Γ, without the longitudinal shift, run from 42 to 933 cm⁻¹, and number 189. The lowest one's kinetic energy is 39% Rb, 33% O, 14% Ti and 14% As, and the highest one's 86% O and 11% As. With the field that a long polar wave brings, the highest frequency in any direction is 935 cm⁻¹."]}, "run_times": {"this_calculation": ["Our DFT code, r²SCAN DFPT Γ-point phonons, permittivity and Born charges with their ground state (64 atoms, 12 k-points, further k-points of its own for the field's response): 9.8 min on 16 vCPUs (AMD EPYC)."]}}